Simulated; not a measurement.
{"property": "XPS core-level shifts at a defect", "host": "monoclinic ZrO₂", "formula": "ZrO2", "space_group": "P2_1/c", "defect": "Ca on a site of Zr next to F on a site of O", "symbol": "Ca_Zr–F_O(-1)", "charge": -1, "series": ["Core-level shifts of Ca in monoclinic ZrO₂", "Core-level shifts of F in monoclinic ZrO₂", "Core-level shifts of the host's atoms around a guest on a site of Zr next to F on a site of O in monoclinic ZrO₂"], "method": "Every value is calculated by DFT, and not measured, in the plane-wave PAW program VASP 6.6.1. The cell has 144 sites, on a lattice from r²SCAN in our DFT code, with one mean-value k-point, a cutoff of 410 eV and the PAW files Ca_sv, F, O and Zr_sv. The start is the lowest state of this charge in an earlier search of many sites, shapes and spins, in r²SCAN and HSE06. Its relaxation is in the meta-GGA r²SCAN, as a closed shell. That state's bonds, charges and core levels are used to choose at most three atoms, within 5.5 Å of the defect. On that structure, r²SCAN, the screened hybrid HSE06 and the GGA PBEsol give each one's binding energy as the difference of two total energies (ΔSCF), without and with a whole core hole. Its electron leaves the cell, the valence electrons relax, and the atoms and the other core electrons are held. The hole has no spin, and there is no spin–orbit coupling. Such an energy holds a constant of the PAW file, so only its shift is given, from a reference in the same supercell. Our own code aligns each cell with the perfect one by its far atoms' core levels, and takes out the potential of a charged defect's images, as Kumagai and Oba's point charges (Phys. Rev. B 89, 195205) in the crystal's calculated static permittivity. Bader charges are from critic2, with the smooth valence density summed in the whole density's basins, so they can differ from all-electron ones. The warm-ups start from neutral atoms' density, which in a charged cell draws a harmless warning from VASP's mixer (BRMIX).", "definitions": "A positive shift is to a higher binding energy. It's that between two peaks of one sample, with one Fermi level, in the limit of few defects. A defect that moves the Fermi level also moves all the peaks together, which isn't counted. A charged defect's own potential is counted, with no screening by free carriers or by a nearby defect of the other sign. The initial-state part is from the Kohn–Sham core level in the ground state, and the screening part is the rest, which is negative where the electrons screen the hole better than at the reference. The final state is the one that an SCF with a closed shell reached, and there are no satellites, widths or intensities. Few atoms lie beside a dilute defect, so a shift doesn't show that its peak could be seen. A small v is a vacancy.", "lab_check": "This method missed its lab check, whose mark was a mean miss of 25%. On 36 shifts of a host's atom with one or two known bonds changed, r²SCAN's mean miss was 0.63 eV, or 56% of the measured shifts' mean size (59% in HSE06 and 52% in PBEsol). Of the 34 that were measured at 0.3 eV or more, it gave 33 the right sign and 1 almost no shift, but it gave the smaller shift of Si–H in silicon the wrong sign. All are lines of O, C, Si, Ge or As, so no metal's line was checked, and none was measured at a lone defect in a bulk crystal. They are of the same bond at a surface, at an interface or in a film, where its strain, screening and charge differ. Our shift was too large in 13 of the 14 where our defect was charged (mostly O–H), and too small in 15 of the 22 where it was neutral. On 6 shifts between two forms of a guest, mostly in heavily doped or implanted samples, r²SCAN's mean miss was 2.55 eV (89%), with every sign right. Most of that miss is from two shifts in SiO₂ between forms of opposite charge, which it made about 2.5 times too large.", "known_error": "In our tests in r²SCAN, a cell about twice as large moved 35 shifts at 16 charged defects by a mean 0.02 eV (1.5% of their mean size) and at most 0.08, and 12 shifts at 6 neutral ones by a mean 0.04 eV (6%) and at most 0.15, at a deep defect in silicon. A cutoff of 600 eV with harder PAW files for the light elements moved 20 shifts by a mean 0.01 eV (0.7%). Like atoms' core levels in the perfect cells differ by up to 0.04 eV, and mostly by under 0.01, so a shift of under 0.1 eV means little. Searching 61 defects again, with three times the random moves, found a lower state at 7 of their 183 stable charges (4%).", "lines": [{"line": "Ca 2p", "atom": "Ca1", "which": "the defect's own Ca", "neighbours_in_r²SCAN": "6 O at 2.20 to 2.39 Å and 1 F at 2.24 Å", "Bader_charge_in_r²SCAN_e": 1.58, "against": "the line of Ca_Zr(-2) in the same crystal", "shift_eV": {"r²SCAN": 0.45, "HSE06": 0.47, "PBEsol": 0.43}, "agreement_between_methods": "The three methods agree on the sign. They span 0.04 eV, or 9% of their mean size.", "parts_in_r²SCAN_eV": {"initial_state": 0.4, "screening": 0.05}, "alignment_and_images_included_in_r²SCAN_eV": 0.16, "reference_sites_in_r²SCAN": [{"neighbours": "7 O at 2.21 to 2.41 Å", "Bader_charge_e": 1.56}]}, {"line": "F 1s", "atom": "F2", "which": "the defect's own F", "neighbours_in_r²SCAN": "2 Zr at 2.11 to 2.24 Å, 1 Ca at 2.24 Å and 2 O at 2.50 to 2.63 Å", "Bader_charge_in_r²SCAN_e": -0.8, "against": "the line of F_O(+1) in the same crystal", "shift_eV": {"r²SCAN": -0.72, "HSE06": -0.75, "PBEsol": -0.68}, "agreement_between_methods": "The three methods agree on the sign. They span 0.07 eV, or 10% of their mean size.", "parts_in_r²SCAN_eV": {"initial_state": -0.8, "screening": 0.08}, "alignment_and_images_included_in_r²SCAN_eV": -0.39, "reference_sites_in_r²SCAN": [{"neighbours": "3 Zr at 2.17 to 2.30 Å and 6 O at 2.50 to 2.80 Å", "Bader_charge_e": -0.8}]}, {"line": "O 1s", "atom": "O4", "which": "the O whose bonds the defect changes most, or one of several such, which is on or near a site of its own, 2.2 Å from the nearest part of the defect", "neighbours_in_r²SCAN": "2 Zr at 1.96 to 2.07 Å and 1 Ca at 2.20 Å", "Bader_charge_in_r²SCAN_e": -1.29, "against": "the line of O on the same kind of site in the perfect crystal", "shift_eV": {"r²SCAN": -0.6, "HSE06": -0.64, "PBEsol": -0.58}, "shift_from_the_mean_line_of_all_its_sites_eV": {"r²SCAN": -0.82, "HSE06": -0.89, "PBEsol": -0.81}, "agreement_between_methods": "The three methods agree on the sign. They span 0.06 eV, or 10% of their mean size.", "parts_in_r²SCAN_eV": {"initial_state": -0.65, "screening": 0.05}, "alignment_and_images_included_in_r²SCAN_eV": -0.22, "reference_sites_in_r²SCAN": [{"share": 0.5, "neighbours": "4 Zr at 2.15 to 2.27 Å", "Bader_charge_e": -1.36, "shift_from_the_mean_eV": 0.22}, {"is_this_atom's": true, "share": 0.5, "neighbours": "3 Zr at 2.05 to 2.16 Å", "Bader_charge_e": -1.3, "shift_from_the_mean_eV": -0.22}]}], "structure_in_r²SCAN": {"shape": "One Ca lies on a 7-fold site of Zr, with 6 O at 2.20 to 2.39 Å and 1 F at 2.24 Å. One F lies on a 3-fold site of O, with 2 Zr at 2.11 to 2.24 Å, 1 Ca at 2.24 Å and 2 O at 2.50 to 2.63 Å. Those two atoms are 2.24 Å apart. The site of O that holds F is of kind 2 of 2, which has 3 Zr at 2.05 to 2.16 Å in the perfect crystal.", "largest_force_eV_per_Å": 0.03, "triplet_above_the_closed_shell_at_this_structure_and_k_point_eV": 4.26, "nearest_and_most_shifted_atoms": {"columns": "atom, x, y and z (Å from the defect's middle), Bader charge (e), and initial-state shift (eV; Ca 2p, F 1s, O 1s and Zr 3d) from its own site in the perfect crystal, or for one of the defect's own atoms from its reference", "rows": ["Ca1 0.648 0.833 -0.371 +1.58 +0.40", "F2 -0.648 -0.833 0.372 -0.80 -0.80", "Zr3 -2.425 -1.933 0.061 +2.66 +0.07", "O4 -1.271 1.868 -0.683 -1.29 -0.65", "Zr5 0.211 -1.464 2.340 +2.66 +0.00", "O6 1.358 2.339 1.157 -1.35 -0.55", "O7 -0.219 0.008 -2.352 -1.29 -0.57", "O8 1.807 2.399 -1.623 -1.34 -0.42", "O9 2.296 -0.445 -1.433 -1.36 -0.62", "O10 1.743 -0.382 1.368 -1.35 -0.42", "O11 -1.560 -2.535 1.958 -1.31 -0.13", "O12 -1.130 -3.346 -0.651 -1.30 -0.06", "O13 -1.006 0.069 2.961 -1.31 -0.08", "O14 -2.994 -0.413 -1.332 -1.36 -0.08", "O15 -3.396 -0.321 1.290 -1.36 -0.07", "O16 1.238 -2.992 1.062 -1.36 -0.12", "Zr17 1.038 -1.405 -2.979 +2.64 -0.37", "Zr18 -2.322 3.350 0.066 +2.64 -0.38"]}, "references": {"Ca_Zr(-2)": "One Ca lies on a 7-fold site of Zr, with 7 O at 2.21 to 2.41 Å.", "F_O(+1)": "One F lies on a 3-fold site of O, with 3 Zr at 2.17 to 2.30 Å and 6 O at 2.50 to 2.80 Å. The site of O that holds F is of kind 2 of 2, which has 3 Zr at 2.05 to 2.16 Å in the perfect crystal."}, "primitive_cell_Å": ["5.1534 0.0000 -0.0098", "0.0000 5.2249 0.0000", "-0.8617 0.0000 5.2606"], "supercell_matrix": [[-1, -2, -1], [1, -2, 1], [-2, 1, 1]], "nearest_image_Å": 12.5}, "run_times": ["r²SCAN relaxation in VASP, with core levels and a triplet's single point, 3 runs (144 atoms): 763 to 2,395 s each on 16 vCPUs (AMD EPYC, Intel Xeon).", "r²SCAN relaxation of the perfect cell in VASP, with core levels and Bader charges (144 atoms): 405 s on 16 vCPUs (AMD EPYC).", "r²SCAN single point in VASP, and its Bader charges in critic2, 4 runs (144 atoms): 168 to 431 s each on 16 vCPUs (AMD EPYC).", "r²SCAN single points without a core hole and with each, in VASP, from a semilocal warm-up, 4 runs (144 atoms): 260 to 958 s each on 16 vCPUs (AMD EPYC).", "HSE06 single point without a core hole, in VASP, from a semilocal warm-up, 4 runs (144 atoms): 1,163 to 1,667 s each on 16 vCPUs (AMD EPYC).", "HSE06 single point with a core hole, in VASP, from a semilocal warm-up, 7 runs (144 atoms): 846 to 1,349 s each on 16 vCPUs (AMD EPYC, Intel Xeon).", "PBEsol single points without a core hole and with each, in VASP, from a semilocal warm-up, 4 runs (144 atoms): 249 to 523 s each on 16 vCPUs (AMD EPYC, Intel Xeon).", "PBEsol single point without a core hole, in VASP, from a semilocal warm-up (144 atoms): 140 s on 16 vCPUs (AMD EPYC)."]}